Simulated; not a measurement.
{"formula": "ZnAl2Se2S2", "space_group": "Pm", "property": "relaxed structure and formation energy", "method": {"name": "r²SCAN", "program": "dft", "known_error": "On compounds other than oxides and halides in our tests, it missed measured formation enthalpies by 0.06 eV per atom and volumes by 1.6% on average. Its competing phases and elements may have used any of our builds. Put on one zero, their energies agreed within 0.13 meV per atom in nine of ten, but about one magnetic run in fifty ended in another state."}, "notes": ["A learned potential took the relaxation's first steps, and DFT finished it. No distortion of lower symmetry was looked for, except any that an order of spins or orbitals brings, so the crystal may be unstable against one.", "The hull is built from a list of measured and predicted phases of these elements, in the same method. Most of those were relaxed by a learned potential and then loosely by DFT, which in a few left the potential's cell as it was.", "A label such as Al1 counts that element's sites, in the structure's order.", "The formation energy is relative to hcp Zn, fcc Al, trigonal Se and orthorhombic S₈.", "The relaxed crystal is itself among the listed phases, one from the Materials Project.", "The gap in r²SCAN is typically 20 to 30% too narrow, by our tests."], "structure": {"cell": {"a": 6.276, "b": 3.763, "c": 6.833, "beta": 90.42}, "sites": [["Zn", "1a", 0, 0, 0], ["Al", "1b", 0.0112, 0.5, 0.482], ["Al", "1b", 0.4484, 0.5, 0.8019], ["Se", "1a", 0.8435, 0, 0.323], ["Se", "1b", 0.8463, 0.5, 0.8101], ["S", "1a", 0.3686, 0, 0.982], ["S", "1b", 0.3583, 0.5, 0.4942]], "relaxed_in": "r²SCAN", "before_relaxation": {"source": "a calculated one from the Materials Project", "space_group": "Pm", "cell": {"a": 6.339, "b": 3.786, "c": 6.935, "beta": 90.44}, "sites": [["Zn", "1a", 0, 0, 0], ["Al", "1b", 0.0103, 0.5, 0.4845], ["Al", "1b", 0.445, 0.5, 0.8051], ["Se", "1a", 0.8438, 0, 0.3235], ["Se", "1b", 0.8434, 0.5, 0.8101], ["S", "1a", 0.369, 0, 0.9854], ["S", "1b", 0.3558, 0.5, 0.5002]]}}, "values": {"formation_energy_eV_per_atom": -1.038, "energy_above_hull_meV_per_atom": 60, "cohesive_energy_eV_per_atom": 3.84, "band_gap_eV": 2.48, "gap_is_direct": true, "least_direct_gap_eV": 2.48, "density_g_per_cm3": 3.51, "volume_Å3_per_atom": 23.05, "magnetic_order": "none", "dimensions_of_bonding": 3, "is_polar": true, "nearest_neighbours_Å": {"Al–S": 2.17, "Zn–S": 2.32, "Al–Se": 2.41}, "neighbours": {"Zn": "1 S at 2.32 Å and 3 Se (1 at 2.42 and 2 at 2.48 Å) [ZnSSe₃ tetrahedron, angles 99 to 117°]", "Al1": "1 S at 2.18 Å and 3 Se (2 at 2.41 and 1 at 2.48 Å) [AlSSe₃ tetrahedron, angles 103 to 117°]", "Al2": "3 S (1 at 2.17 and 2 at 2.31 Å) and 1 Se at 2.50 Å [AlS₃Se tetrahedron, angles 102 to 117°]", "Se1": "2 Al at 2.41 Å and 1 Zn at 2.42 Å", "Se2": "2 Al at 2.48 and 2.50 Å and 2 Zn at 2.48 Å", "S1": "2 Al at 2.31 Å and 1 Zn at 2.32 Å", "S2": "2 Al at 2.17 and 2.18 Å (107° apart)"}, "shortest_distances_of_other_pairs_Å": {"Al–Al": 3.49, "Zn–Al": 3.65, "Zn–Zn": 3.76}, "lowest_mixture_of_other_formulas": [{"formula": "ZnAl2S4", "space_group": "Fd-3m", "share_of_atoms": 0.5, "formation_energy_eV_per_atom": -1.204, "structure_is_from": "the Materials Project"}, {"formula": "ZnAl2Se4", "space_group": "I-4", "share_of_atoms": 0.5, "formation_energy_eV_per_atom": -0.991, "structure_is_from": "the Materials Project"}], "energy_above_that_mixture_meV_per_atom": 60}, "notes_on_the_results": {"notes": ["Through its 3 Se and 1 S, Zn shares corners with 2 Zn (Zn–Se–Zn 99°) and 8 Al. Through its 3 Se and 1 S, Al1 shares corners with 4 Zn and 4 Al (Al–S/Se–Al 103 to 114°). Through its 1 Se and 3 S, Al2 shares corners with 4 Zn and 4 Al (Al–S/Se–Al 107 to 114°).", "Another structure of this formula, one from the Materials Project in space group C2, lies 51 meV per atom below the crystal. That structure has a formation energy of −1.088 eV per atom and 22.5 Å³ per atom, and is listed with 7 atoms in its primitive cell. On its own mesh of k-points, that structure's gap is 3.0 eV in r²SCAN.", "No moments survive from a start with parallel spins.", "The band gap is direct, at Γ. The valence bands are as high at a point near k = (0.01, 0, 0.3), to within 0.01 eV. Here k is in the reciprocal axes of the conventional cell."]}, "run_times": {"relaxation_and_ground_state": ["The learned potential PET-MAD, first guess at the structure, which DFT may not use (7 atoms): 9 s on 4 vCPUs (AMD EPYC).", "r²SCAN single point, 2 runs (7 atoms): 13 s (60 k-points, spin-polarised) and 17 s (224 k-points) on 4 vCPUs (AMD EPYC).", "r²SCAN relaxation (7 atoms, 60 k-points, 5 steps): 13 s on 4 vCPUs (AMD EPYC).", "r²SCAN single point with band energies, 2 runs (7 atoms, 60 k-points): 9 s (bands at 15 k-points) and 14 s (bands at 117 k-points) on 4 vCPUs (AMD EPYC).", "Together these used 5.0 vCPU-minutes."]}}